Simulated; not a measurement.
{"title": "BH₃(g) → BH₂* + H*, at the two atoms of one dimer (bare Si and bare Sn) on Si(001)-2×1", "sort": "dissociative adsorption", "process": "epitaxy on Si from the vapour, or its doping, pretreatment or contamination", "equation": "BH₃(g) → BH₂* + H*", "surface": "Si(001)-2×1: rows of dimers, eight to a cell. It is clean. The site is the two atoms of one dimer (Si and Sn), which are bare. In the equation, * marks a group on the surface.", "molecules": ["borane"], "series": [{"series": "dissociative adsorption, as the site's atoms change (reaction: BH₃(g) → BH₂* + H*; crystal: Si; face: (001)-2×1; cover of the other sites: none; site: the two atoms of one dimer)", "what_changes": "the site's atoms", "here": "at the two atoms of one dimer (bare Si and bare Sn)"}, {"series": "dissociative adsorption, as the reaction changes (crystal: Si; face: (001)-2×1; cover of the other sites: none; at the two atoms of one dimer (bare Si and bare Sn))", "what_changes": "the reaction", "here": "BH₃(g) → BH₂* + H*"}], "method": {"slab": "The slab has 7 atomic layers, and was built at the bulk's r²SCAN+rVV10 lattice constants. Its lowest two layers are held, as is the underside's ending of H. The top's reconstruction and cover were chosen, and weren't tested against others. For this record DFT relaxed all but the 64 held atoms of the slab's 144 (SnSi₁₁₁H₃₂), in a periodic cell of 15.37 by 15.37 Å at 90° (2.36 nm²) that is 25 Å high.", "dft": "Plane-wave PAW DFT in our DFT code, with a cutoff of 510 eV (around which the plane waves fade out), the single k-point (0.25, 0.25), Gaussian smearing of 0.02 eV and a dipole correction. Each gas is one molecule in a box, at the same cutoff. Structures were converged on r²SCAN+rVV10's own forces, to 0.03 eV/Å unless a doubt says otherwise, by our optimiser, in which a learned potential only chooses the next point. Each energy is then a single point with a search for lower electronic states, magnetic ones included. The values in HSE06-D3(BJ), rev-vdW-DF2 and RPBE are such single points on r²SCAN+rVV10's structures, and not those methods' own minima or saddles. RPBE has no dispersion term, so can put a state that dispersion binds, as it does a large adsorbed molecule, far too high.", "search": "Paths were searched with the potential PET-MAD (PET-MAD-S 1.6, learned from r²SCAN without spin), with D3(BJ) added. From 2 choices of reacting atoms it relaxed 204 poses with the bonds half made, tried to climb from 25 of them to saddles, and drove the bonds from 20 other starts, and found 15 paths, repeats included. The choices were of these sorts: BH₂ goes to the Si atom and H to the Sn atom; BH₂ goes to the Sn atom and H to the Si atom. Some of those tries were on this slab with its other bare atoms of group IV capped by H, since the potential can let them catch the fragments. A saddle from there was only a first guess on the bare slab. 5 of the lowest paths were then tried in DFT. The record gives one that runs downhill from the gas if there is one, and otherwise the lowest, preferring those without side reactions. Each saddle has a negative curvature in DFT, and was followed down on both sides. A lower path, or another reaction altogether, may exist. Any barrier between the gas and the path's start wasn't searched for in DFT.", "zero_point_terms": "They are harmonic, from the vibrations of 10 atoms at and around the reacting bonds, with all the others held. Each is for r²SCAN+rVV10's own states, and needn't suit a method whose value is between others.", "warnings": "The optimiser's points go through the program's interface for dynamics, which can warn of a trajectory's energy whenever the search jumps to an unrelated structure. A real change of electronic state at a given structure shows against its single point, and is then listed as a doubt."}, "known_errors": ["This sort of step missed our check against measurements. Against 3 measured activation energies of hydrides' and HCl's sticking on Si(001) and Ge(001), with zero-point terms added and the lowest of our mechanisms for each, r²SCAN+rVV10 was off by 0.33 eV on average (98% of their mean size), and too low in each. On the same structures the error was 0.26 eV (77%) in HSE06-D3(BJ), 0.21 eV (62%) in rev-vdW-DF2, 0.19 eV (57%) in RPBE. An apparent activation energy of sticking is only a rough measure of the saddle's energy from the gas.", "In 94 random steps of this kind, a second search with two to four times the tries found a path more than 0.1 eV lower, or one with no barrier, in 6, where barriers averaged 1.0 eV. Six slower ones hadn't ended, and neither search can find a mechanism that wasn't among its routes.", "On our structures, mostly of non-metals, VASP's single points repeated 133 of r²SCAN+rVV10's barriers to 0.008 eV on average (1% of their mean size), and 159 reaction energies to 0.012 eV (1%). A finer k-mesh moved such values by under 0.01 eV on average (under 1%), and by 0.17 eV at most.", "Energies are electronic ones, extrapolated to no smearing, with no zero-point, thermal or entropy terms and no spin–orbit coupling. They hold for this slab and coverage, and the slab's size wasn't varied for this case."], "reacting_bonds": {"site_and_mechanism": "BH₂ goes to the Sn atom and H to the Si atom", "bonds_to_form": ["B145–Sn12", "H146–Si11"], "bonds_to_break": ["B145–H146"]}, "outcome": "One saddle was found on the path.", "values": [{"quantity": "barrier", "definition": "The energy of the saddle less that of the path's start.", "eV": {"r²SCAN+rVV10": 0.23, "HSE06-D3(BJ)": 0.25, "rev-vdW-DF2": 0.26, "RPBE": 0.27}, "agreement": "The slab's 3 methods with dispersion span 0.03 eV, or 13% of r²SCAN+rVV10's value.", "zero_point_term_to_add_eV": {"r²SCAN+rVV10": -0.06}}, {"quantity": "saddle's energy from the gas", "definition": "The energy of the saddle less that of the reactants apart. It's negative where the saddle lies below the gas's level.", "eV": {"r²SCAN+rVV10": -1.42, "HSE06-D3(BJ)": -1.33, "rev-vdW-DF2": -1.21, "RPBE": -0.89}, "agreement": "The slab's 3 methods with dispersion agree on the sign, and span 0.21 eV, or 15% of r²SCAN+rVV10's value. RPBE, without dispersion, has the same sign as r²SCAN+rVV10.", "zero_point_term_to_add_eV": {"r²SCAN+rVV10": 0.04}}, {"quantity": "reverse barrier", "definition": "The energy of the saddle less that of the path's end.", "eV": {"r²SCAN+rVV10": 0.25, "HSE06-D3(BJ)": 0.27, "rev-vdW-DF2": 0.24, "RPBE": 0.19}, "agreement": "The slab's 3 methods with dispersion span 0.03 eV, or 12% of r²SCAN+rVV10's value.", "zero_point_term_to_add_eV": {"r²SCAN+rVV10": -0.03}}, {"quantity": "adsorption energy", "definition": "The energy of the path's start less that of the reactants apart. It's negative where the gas binds, before it reacts. Only places near the reacting sites were searched.", "eV": {"r²SCAN+rVV10": -1.64, "HSE06-D3(BJ)": -1.59, "rev-vdW-DF2": -1.47, "RPBE": -1.16}, "agreement": "The slab's 3 methods with dispersion agree on the sign, and span 0.17 eV, or 10% of r²SCAN+rVV10's value. RPBE, without dispersion, has the same sign as r²SCAN+rVV10.", "zero_point_term_to_add_eV": {"r²SCAN+rVV10": 0.1}}, {"quantity": "reaction energy", "definition": "The energy of the path's end less that of the reactants apart. It's negative where the step releases energy. The product is the minimum in which this path ends, and may not be the lowest.", "eV": {"r²SCAN+rVV10": -1.66, "HSE06-D3(BJ)": -1.6, "rev-vdW-DF2": -1.45, "RPBE": -1.08}, "agreement": "The slab's 3 methods with dispersion agree on the sign, and span 0.21 eV, or 13% of r²SCAN+rVV10's value. RPBE, without dispersion, has the same sign as r²SCAN+rVV10.", "zero_point_term_to_add_eV": {"r²SCAN+rVV10": 0.07}}], "rate_constants": {"about": "log₁₀ of rates in s⁻¹ over one saddle at one site, by harmonic transition-state theory. Each takes its method's energies, and r²SCAN+rVV10's quantum vibrations of the atoms that the zero-point terms cover, with those under 50 cm⁻¹ raised to that. The spread is that of the methods with dispersion. It isn't the whole error, since tunnelling, other paths, anharmonic motion and the other atoms' entropy are left out. None is given where a barrier is too low for the theory, or from a molecule that the method binds by under 3kT. They haven't been checked against measurements, and aren't rates of growth or etching.", "tables": [{"of": "From the path's start over the saddle. The molecule can desorb instead, so this doesn't rank gases by how readily they react.", "rates": [{"celsius": 400, "log10_per_second": {"r²SCAN+rVV10": 11.6, "HSE06-D3(BJ)": 11.4, "rev-vdW-DF2": 11.4, "RPBE": 11.3}, "spread_in_decades": 0.2}, {"celsius": 600, "log10_per_second": {"r²SCAN+rVV10": 11.9, "HSE06-D3(BJ)": 11.8, "rev-vdW-DF2": 11.8, "RPBE": 11.7}, "spread_in_decades": 0.1}, {"celsius": 800, "log10_per_second": {"r²SCAN+rVV10": 12.2, "HSE06-D3(BJ)": 12.1, "rev-vdW-DF2": 12.0, "RPBE": 12.0}, "spread_in_decades": 0.2}, {"celsius": 1000, "log10_per_second": {"r²SCAN+rVV10": 12.3, "HSE06-D3(BJ)": 12.2, "rev-vdW-DF2": 12.2, "RPBE": 12.2}, "spread_in_decades": 0.1}]}, {"of": "Backwards from the path's end over the saddle.", "rates": [{"celsius": 400, "log10_per_second": {"r²SCAN+rVV10": 11.3, "HSE06-D3(BJ)": 11.1, "rev-vdW-DF2": 11.4, "RPBE": 11.7}, "spread_in_decades": 0.3}, {"celsius": 600, "log10_per_second": {"r²SCAN+rVV10": 11.7, "HSE06-D3(BJ)": 11.6, "rev-vdW-DF2": 11.8, "RPBE": 12.1}, "spread_in_decades": 0.2}, {"celsius": 800, "log10_per_second": {"r²SCAN+rVV10": 12.0, "HSE06-D3(BJ)": 11.9, "rev-vdW-DF2": 12.0, "RPBE": 12.3}, "spread_in_decades": 0.1}, {"celsius": 1000, "log10_per_second": {"r²SCAN+rVV10": 12.2, "HSE06-D3(BJ)": 12.1, "rev-vdW-DF2": 12.2, "RPBE": 12.4}, "spread_in_decades": 0.1}]}]}, "notes": ["HSE06-D3(BJ)'s values are less sure, since the program warned of the surface before the step, the path's start, the saddle and the path's end (dispersion reference change)."], "states": {"about": "All of these are r²SCAN+rVV10's, unless a key names another method. An atom's number is its place in the cell, and a bonded neighbour is any atom within about 1.3 times the sum of the covalent radii, which at a saddle can be a mere contact. Energies count from the surface before the step, with any arriving gas far away. An imaginary wavenumber is from DFT's curvature along a direction that the optimiser's model gave, so its size is a lower limit. Stiff vibrations are the harmonic ones above 1300 cm⁻¹, of the atoms around the reacting bonds alone. Bader's charges are left out where their basins were doubtful, and on a slab with covalent bonds between like atoms, where their signs can mislead. Löwdin's are on another scale, and are too positive by the electrons that their orbitals miss, as their mean shows. A slab's gap and edges are those of the whole thin slab at its k-points, surface states and underside included, so they aren't the material's own. Those points omit Γ, so they can overstate even the slab's gap, and serve only to compare states. Where a molecule has no bound empty level, its LUMO is a state of its box. The dipole is the whole cell's, and is positive where its positive end is on top.", "in_order": [{"state": "the surface before the step", "is": "a minimum", "bonded_neighbours_Å": {"Si11": "Si23 2.32, Si27 2.32, Sn12 2.68", "Sn12": "Si24 2.68, Si28 2.68, Si11 2.68"}, "loewdin_charges_e": {"Si11": 0.2, "Sn12": 0.04, "mean of all atoms": 0.04}, "gap_eV": {"r²SCAN+rVV10": 0.61, "HSE06-D3(BJ)": 0.98}, "band_edges_from_the_vacuum_eV": {"r²SCAN+rVV10": {"highest_filled": -5.31, "lowest_empty": -4.7}, "HSE06-D3(BJ)": {"highest_filled": -5.47, "lowest_empty": -4.48}}, "dipole_e_Å": -0.27}, {"state": "the arriving gas", "is": "a molecule of BH₃", "lengths_Å": {"B145–H146": 1.19}, "stiff_vibrations_per_cm": [2560, 2691, 2692], "bonded_neighbours_Å": {"B145": "H147 1.19, H148 1.19, H146 1.19", "H146": "B145 1.19"}, "loewdin_charges_e": {"B145": 0.02, "H146": 0.06, "mean of all atoms": 0.05}, "homo_lumo_gap_eV": {"r²SCAN+rVV10": 6.27, "HSE06-D3(BJ)": 7.17}}, {"state": "the path's start", "is": "a minimum", "energy_eV": -1.64, "lengths_Å": {"B145–Sn12": 2.43, "H146–Si11": 1.63, "B145–H146": 1.34}, "stiff_vibrations_per_cm": [1515, 1701, 2561, 2661], "bonded_neighbours_Å": {"Si11": "H146 1.63, B145 2.10, Si23 2.34, Si27 2.34, Sn12 2.86", "Sn12": "B145 2.43, Si28 2.66, Si24 2.66, Si11 2.86", "B145": "H147 1.19, H148 1.19, H146 1.34, Si11 2.10, Sn12 2.43", "H146": "B145 1.34, Si11 1.63"}, "loewdin_charges_e": {"Si11": 0.36, "Sn12": 0.27, "B145": -0.49, "H146": 0.13, "mean of all atoms": 0.04}, "gap_eV": {"r²SCAN+rVV10": 0.65, "HSE06-D3(BJ)": 1.03}, "dipole_e_Å": -0.3, "other_bonds_since_the_reactants": "Si11–B145 formed"}, {"state": "the saddle", "is": "a saddle", "energy_eV": -1.42, "lengths_Å": {"B145–Sn12": 2.26, "H146–Si11": 1.52, "B145–H146": 1.93}, "angles_deg": {"H146–B145–Sn12": 125, "B145–H146–Si11": 78}, "imaginary_wavenumber_per_cm": 457, "stiff_vibrations_per_cm": [2036, 2572, 2683], "bonded_neighbours_Å": {"Si11": "H146 1.52, B145 2.18, Si23 2.35, Si27 2.35, Sn12 2.93", "Sn12": "B145 2.26, Si28 2.62, Si24 2.62, Si11 2.93", "B145": "H147 1.19, H148 1.19, Si11 2.18, Sn12 2.26", "H146": "Si11 1.52"}, "loewdin_charges_e": {"Si11": 0.24, "Sn12": 0.38, "B145": -0.44, "H146": 0.04, "mean of all atoms": 0.04}, "gap_eV": {"r²SCAN+rVV10": 0.64, "HSE06-D3(BJ)": 1.02}, "dipole_e_Å": -0.31}, {"state": "the path's end", "is": "a minimum", "energy_eV": -1.66, "lengths_Å": {"B145–Sn12": 2.2, "H146–Si11": 1.5, "B145–H146": 2.87}, "stiff_vibrations_per_cm": [2081, 2505, 2596], "bonded_neighbours_Å": {"Si11": "H146 1.50, B145 2.07, Si27 2.36, Si23 2.36, Sn12 3.16", "Sn12": "B145 2.20, Si28 2.57, Si24 2.57, Si11 3.16", "B145": "H147 1.20, H148 1.20, Si11 2.07, Sn12 2.20", "H146": "Si11 1.50"}, "loewdin_charges_e": {"Si11": 0.31, "Sn12": 0.59, "B145": -0.64, "H146": -0.06, "mean of all atoms": 0.04}, "gap_eV": {"r²SCAN+rVV10": 0.62, "HSE06-D3(BJ)": 0.99}, "dipole_e_Å": -0.38, "other_bonds_since_the_reactants": "Si11–B145 formed"}]}, "structures": {"about": "Positions in Å of the reacting groups and the atoms that hold them, with the vacuum along +z. The slab is periodic in its plane, so two bonded atoms may be printed a cell apart. The minima and saddles are r²SCAN+rVV10's.", "the path's start": "Si11 8.38 7.69 14.81; Sn12 11.13 7.69 15.58; Si23 7.81 5.65 13.79; Si24 11.41 5.77 13.77; Si27 7.81 9.72 13.79; Si28 11.41 9.61 13.77; B145 9.03 7.69 16.80; H146 7.77 7.69 16.32; H147 9.09 8.73 17.38; H148 9.09 6.64 17.38", "the saddle": "Si11 8.12 7.69 14.96; Sn12 11.01 7.69 15.45; Si23 7.80 5.67 13.80; Si24 11.42 5.74 13.75; Si27 7.80 9.70 13.80; Si28 11.42 9.64 13.75; B145 9.23 7.69 16.84; H146 7.38 7.69 16.29; H147 9.11 8.74 17.39; H148 9.11 6.64 17.39", "the path's end": "Si11 7.73 7.69 15.17; Sn12 10.88 7.69 15.27; Si23 7.75 5.75 13.82; Si24 11.49 5.70 13.75; Si27 7.75 9.63 13.82; Si28 11.49 9.67 13.75; B145 9.17 7.69 16.66; H146 6.41 7.69 15.89; H147 9.10 8.73 17.25; H148 9.11 6.64 17.25"}, "run_times": ["relaxations with the learned potential PET-MAD and D3(BJ) (144 atoms): 56 s on 8 vCPUs (AMD EPYC).", "r²SCAN+rVV10 relaxation in our DFT code, with the learned potential PET-MAD choosing the steps, 5 runs (144 to 148 atoms): 143 to 251 s each on 16 vCPUs (AMD EPYC).", "r²SCAN+rVV10 single point in our DFT code, with a search for lower electronic states, 8 runs (144 to 148 atoms): 185 to 241 s each on 16 vCPUs (AMD EPYC, Intel Xeon).", "search for the step's paths with the learned potential PET-MAD and D3(BJ), 2 runs (148 to 162 atoms): 4,657 to 4,763 s each on 16 vCPUs (AMD EPYC).", "r²SCAN+rVV10 relaxation of a molecule in our DFT code, with the learned potential PET-MAD choosing the steps (4 atoms): 18 s on 8 vCPUs (AMD EPYC).", "r²SCAN+rVV10 single point of a molecule in our DFT code, with a search for lower electronic states (4 atoms): 20 s on 8 vCPUs (AMD EPYC).", "r²SCAN+rVV10 search for saddles and their ends in our DFT code, with the learned potential PET-MAD choosing the steps (148 atoms): 1,700 s on 16 vCPUs (AMD EPYC).", "rev-vdW-DF2 single point of a molecule in our DFT code, with a search for lower electronic states (4 atoms): 9 s on 8 vCPUs (AMD EPYC).", "RPBE single point of a molecule in our DFT code, with a search for lower electronic states (4 atoms): 6 s on 8 vCPUs (AMD EPYC).", "HSE06-D3(BJ) single point of a molecule in our DFT code, with a search for lower electronic states (4 atoms): 12 s on 8 vCPUs (AMD EPYC).", "rev-vdW-DF2 single point in our DFT code, with a search for lower electronic states (144 atoms): 97 s on 16 vCPUs (AMD EPYC).", "RPBE single point in our DFT code, with a search for lower electronic states (144 atoms): 67 s on 16 vCPUs (AMD EPYC).", "HSE06-D3(BJ) single point in our DFT code, with a search for lower electronic states (144 atoms): 20 s on one H200.", "rev-vdW-DF2 single points on 3 structures in our DFT code, with a search for lower electronic states (148 atoms): 348 s on 16 vCPUs (AMD EPYC).", "RPBE single points on 3 structures in our DFT code, with a search for lower electronic states (148 atoms): 187 s on 16 vCPUs (AMD EPYC).", "HSE06-D3(BJ) single points on 3 structures in our DFT code, with a search for lower electronic states (148 atoms): 78 s on one H200.", "r²SCAN+rVV10 force constants by finite differences in our DFT code, 4 runs (144 to 148 atoms): 613 to 1,025 s each on 16 vCPUs (AMD EPYC).", "r²SCAN+rVV10 force constants by finite differences in our DFT code (4 atoms): 39 s on 8 vCPUs (AMD EPYC)."]}